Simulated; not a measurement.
{"series": "The dislocations of Ru, each in its lowest form found", "what_changes": "the dislocation", "about": "These values are gathered from the members' own records, and the series may have further members that aren't given here. A pair of members is compared in the methods that have both. The methods disagree on it if two put it in opposite orders, each by more than any stated margin, and it's otherwise too close to tell if one is within that margin. Signs are counted likewise. A percentage is null where the mean size is within the margin. Agreement between methods doesn't show that they're right.", "quantities": [{"quantity": "the excess energy in that array, in eV for each Å of line", "methods_and_checks": ["Plane-wave PAW DFT, on periodic arrays of dislocations 1 to 4 nm apart. PBEsol relaxed the structures, or RPBE those of Fe, Co and Ni, and the other methods are single points. Three cores were compared with electron micrographs, within a check that failed on semiconductors. r²SCAN makes Al's Lomer core compact, as seen. In PBEsol, Ti's prismatic edge is 7% too narrow, and the partials of Al's 60° dislocation are 24% too far apart (18–36% by other fits, with 30% allowed). Energies, bond lengths and all other cores, including every bcc one, are unchecked."], "members": [{"member": "prismatic ⟨a⟩ edge dislocation", "PBEsol": 2.271, "r²SCAN": 2.192, "RPBE": 2.007}, {"member": "basal ⟨a⟩ edge dislocation", "PBEsol": 2.148, "r²SCAN": 2.09, "RPBE": 1.907}], "agreement": {"margin": 0.005, "all methods": {"on_each_member's_sign": {"agree": 2, "disagree": 0}, "on_each_pair's_order": {"agree": 1, "disagree": 0}}, "r²SCAN against PBEsol": {"on_each_member's_sign": {"agree": 2, "disagree": 0}, "on_each_pair's_order": {"agree": 1, "disagree": 0}, "mean_difference": -0.0685, "mean_absolute_difference_as_percent_of_the_mean_size": 3.1, "mean_absolute_difference_in_changes_between_members_as_percent_of_their_mean_size": 17.1}, "RPBE against PBEsol": {"on_each_member's_sign": {"agree": 2, "disagree": 0}, "on_each_pair's_order": {"agree": 1, "disagree": 0}, "mean_difference": -0.252, "mean_absolute_difference_as_percent_of_the_mean_size": 11.4, "mean_absolute_difference_in_changes_between_members_as_percent_of_their_mean_size": 18.7}}}]}